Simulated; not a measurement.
{"formula": "C5H9BrI5N5O", "space_group": "P-1", "property": "electric field gradients and quadrupole couplings", "method": {"name": "r²SCAN+rVV10", "program": "dft", "known_error": "In our tests on 74 crystals, 83 quadrupole couplings of various elements lay typically 10% from the measured ones, and within 25% four times in five, though small ones can be far off."}, "notes": ["The gradients are for atoms at rest. Vzz is the tensor's principal value of largest size. A coupling is the size of eQVzz/h, for the isotope's tabulated quadrupole moment Q (Stone, IAEA, INDC(NDS)-0833, 2021). A site's number counts its element's sites in the structure's order.", "Spin–orbit coupling is left out, which can move the gradients at and beside I. In our tests it moved some heavy elements' by next to nothing, and Bi's in Bi₂Se₃ by over half.", "Our tests had no ²H, and no ¹⁴N in a molecule. Where water or a CH₃, NH₃ or NH₄ group turns, a measured coupling is an average, and can be far smaller.", "The remaining notes are on the crystal's structure and ground state.", "In a crystal of molecules, the gap in r²SCAN+rVV10 was typically 35 to 45% narrower than by G₀W₀ in our tests.", "With spin–orbit coupling a gap in r²SCAN+rVV10 is usually too narrow, so it needn't be nearer the real one than the gap without."], "caution": "Some of these results are doubtful; see the notes after them.", "structure": {"cell": {"a": 8.288, "b": 10.392, "c": 10.614, "alpha": 102.81, "beta": 91.55, "gamma": 101.68}, "sites": [["C", "2i", 0.0291, 0.4343, 0.195], ["C", "2i", 0.0797, 0.3592, 0.3684], ["C", "2i", 0.1431, 0.2541, 0.2981], ["C", "2i", 0.1464, 0.2371, 0.1632], ["C", "2i", 0.1597, 0.2471, 0.5018], ["H", "2i", 0.0136, 0.4956, 0.8531], ["H", "2i", 0.0537, 0.4169, 0.573], ["H", "2i", 0.0803, 0.3236, 0.0189], ["H", "2i", 0.1816, 0.2166, 0.5905], ["H", "2i", 0.194, 0.1397, -0.0141], ["H", "2i", 0.2093, 0.8954, 0.2328], ["H", "2i", 0.2462, 0.0716, 0.1164], ["H", "2i", 0.2432, 0.1011, 0.3576], ["H", "2i", 0.4001, 0.9525, 0.2599], ["O", "2i", 0.2955, 0.9786, 0.2497], ["N", "2i", 0.0214, 0.4515, 0.3204], ["N", "2i", 0.0888, 0.3346, 0.1195], ["N", "2i", 0.0912, 0.3516, 0.495], ["N", "2i", 0.1924, 0.1868, 0.3846], ["N", "2i", 0.1967, 0.1407, 0.082], ["I", "2i", 0.2542, 0.9653, 0.6401], ["I", "2i", 0.3438, 0.8181, 0.8881], ["I", "2i", 0.3696, 0.7447, 0.4746], ["I", "2i", 0.42, 0.6781, 0.0718], ["I", "2i", 0.5002, 0.5318, 0.2976], ["Br", "2i", 0.0521, 0.2379, 0.8133]], "relaxed_in": "r²SCAN+rVV10", "starting_structure": "a measured one from the Crystallography Open Database"}, "values": {"sites": {"C1": {"Vzz_1e21_V_per_m2": -3.53, "asymmetry": 0.74}, "C2": {"Vzz_1e21_V_per_m2": -1.88, "asymmetry": 0.37}, "C3": {"Vzz_1e21_V_per_m2": 1.7, "asymmetry": 0.7}, "C4": {"Vzz_1e21_V_per_m2": 2.25, "asymmetry": 0.97}, "C5": {"Vzz_1e21_V_per_m2": -3.22, "asymmetry": 0.56}, "H1": {"Vzz_1e21_V_per_m2": 2.64, "asymmetry": 0.1, "isotope": "2H", "quadrupole_coupling_size_MHz": 0.182, "highest_NQR_line_MHz": 0.141}, "H2": {"Vzz_1e21_V_per_m2": 2.26, "asymmetry": 0.2, "isotope": "2H", "quadrupole_coupling_size_MHz": 0.157, "highest_NQR_line_MHz": 0.125}, "H3": {"Vzz_1e21_V_per_m2": 2.37, "asymmetry": 0.24, "isotope": "2H", "quadrupole_coupling_size_MHz": 0.164, "highest_NQR_line_MHz": 0.133}, "H4": {"Vzz_1e21_V_per_m2": 2.68, "asymmetry": 0.07, "isotope": "2H", "quadrupole_coupling_size_MHz": 0.185, "highest_NQR_line_MHz": 0.142}, "H5": {"Vzz_1e21_V_per_m2": 3.33, "asymmetry": 0.17, "isotope": "2H", "quadrupole_coupling_size_MHz": 0.23, "highest_NQR_line_MHz": 0.183}, "H6": {"Vzz_1e21_V_per_m2": 3.49, "asymmetry": 0.12, "isotope": "2H", "quadrupole_coupling_size_MHz": 0.241, "highest_NQR_line_MHz": 0.188}, "H7": {"Vzz_1e21_V_per_m2": 3.06, "asymmetry": 0.18, "isotope": "2H", "quadrupole_coupling_size_MHz": 0.211, "highest_NQR_line_MHz": 0.168}, "H8": {"Vzz_1e21_V_per_m2": 2.21, "asymmetry": 0.14, "isotope": "2H", "quadrupole_coupling_size_MHz": 0.153, "highest_NQR_line_MHz": 0.12}, "H9": {"Vzz_1e21_V_per_m2": 4.09, "asymmetry": 0.1, "isotope": "2H", "quadrupole_coupling_size_MHz": 0.282, "highest_NQR_line_MHz": 0.219}, "O": {"Vzz_1e21_V_per_m2": -13.8, "asymmetry": 0.83, "isotope": "17O", "quadrupole_coupling_size_MHz": 8.55, "highest_NQR_line_MHz": 2.33}, "N1": {"Vzz_1e21_V_per_m2": -6.87, "asymmetry": 0.36, "isotope": "14N", "quadrupole_coupling_size_MHz": 3.4, "highest_NQR_line_MHz": 2.85}, "N2": {"Vzz_1e21_V_per_m2": -4.4, "asymmetry": 0.94, "isotope": "14N", "quadrupole_coupling_size_MHz": 2.18, "highest_NQR_line_MHz": 2.14}, "N3": {"Vzz_1e21_V_per_m2": -3.75, "asymmetry": 0.95, "isotope": "14N", "quadrupole_coupling_size_MHz": 1.85, "highest_NQR_line_MHz": 1.83}, "N4": {"Vzz_1e21_V_per_m2": 4.0, "asymmetry": 0.77, "isotope": "14N", "quadrupole_coupling_size_MHz": 1.98, "highest_NQR_line_MHz": 1.86}, "N5": {"Vzz_1e21_V_per_m2": -6.38, "asymmetry": 0.5, "isotope": "14N", "quadrupole_coupling_size_MHz": 3.15, "highest_NQR_line_MHz": 2.76}, "I1": {"Vzz_1e21_V_per_m2": 66.6, "asymmetry": 0.31, "isotope": "127I", "quadrupole_coupling_size_MHz": 1108, "highest_NQR_line_MHz": 326}, "I2": {"Vzz_1e21_V_per_m2": 110, "asymmetry": 0.02, "isotope": "127I", "quadrupole_coupling_size_MHz": 1829, "highest_NQR_line_MHz": 549}, "I3": {"Vzz_1e21_V_per_m2": 142, "asymmetry": 0.01, "isotope": "127I", "quadrupole_coupling_size_MHz": 2365, "highest_NQR_line_MHz": 710}, "I4": {"Vzz_1e21_V_per_m2": 130, "asymmetry": 0.04, "isotope": "127I", "quadrupole_coupling_size_MHz": 2164, "highest_NQR_line_MHz": 649}, "I5": {"Vzz_1e21_V_per_m2": 48.0, "asymmetry": 0.9, "isotope": "127I", "quadrupole_coupling_size_MHz": 799, "highest_NQR_line_MHz": 215}, "Br": {"Vzz_1e21_V_per_m2": 5.07, "asymmetry": 0.39, "Vzz_axis": "at 16° to the line to its nearest atom, an H", "isotope": "79Br", "quadrupole_coupling_size_MHz": 37.8, "highest_NQR_line_MHz": 19.4}}}, "ground_state": {"method": "r²SCAN+rVV10", "program": "dft", "energy_above_hull_meV_per_atom": 99, "magnetic_order": "none"}, "notes_on_the_results": {"notes": ["By Löwdin's projections, Br's p orbital along the axis of Vzz holds 1.84 electrons, and the two across it 1.91 each on average. These counts move charge from anions to cations, so they compare only between sites with like neighbours, and to about 0.03 electron. In our tests an imbalance of under 0.2 electron followed the gradient poorly.", "Where the asymmetry is near 1, Vzz's sign and axis say little.", "The remaining notes are on the crystal's structure and ground state.", "The ground state's band edges weren't searched for again with spin–orbit coupling, so its gap with that may be too wide."]}, "run_times": {"this_property": ["r²SCAN+rVV10 single point with electric field gradients (52 atoms, 60 k-points): 67 s on 16 vCPUs (Intel Xeon).", "r²SCAN+rVV10 single point (52 atoms, 60 k-points): 56 s on 16 vCPUs (AMD EPYC).", "Together these used 33 vCPU-minutes."]}}